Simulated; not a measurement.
{"formula": "KC8", "space_group": "Fddd", "property": "electric field gradients and quadrupole couplings", "method": {"name": "r²SCAN", "program": "dft", "known_error": "In our tests on 74 crystals, 83 quadrupole couplings of various elements lay typically 10% from the measured ones, and within 25% four times in five, though small ones can be far off."}, "notes": ["The gradients are for atoms at rest. Vzz is the tensor's principal value of largest size. A coupling is the size of eQVzz/h, for the isotope's tabulated quadrupole moment Q (Stone, IAEA, INDC(NDS)-0833, 2021). A site's number counts its element's sites in the structure's order."], "caution": "Some of these results are doubtful; see the notes after them.", "values": {"sites": {"K": {"Vzz_1e21_V_per_m2": -3.03, "asymmetry": 0.04, "Vzz_axis": "along c", "isotope": "39K", "quadrupole_coupling_size_MHz": 4.42, "highest_NQR_line_MHz": 2.21}, "C1": {"Vzz_1e21_V_per_m2": 1.55, "asymmetry": 0.02}, "C2": {"Vzz_1e21_V_per_m2": 1.47, "asymmetry": 0.04}}}, "structure": {"origin_choice": 2, "cell": {"a": 4.952, "b": 8.578, "c": 21.233}, "sites": [["K", "8a", 0.125, 0.125, 0.125], ["C", "32h", 0.1249, 0.2917, 0.5012], ["C", "32h", 0.1248, 0.2917, 1]], "relaxed_in": "r²SCAN", "starting_structure": "a calculated one from the Materials Project"}, "ground_state": {"method": "r²SCAN", "program": "dft", "energy_above_hull_meV_per_atom": 0, "magnetic_order": "none"}, "notes_on_the_results": {"notes": ["At C1 and C2, a coarser mesh of k-points may change the gradient by up to a quarter, or by 0.04 × 10²¹ V/m² where it is small."]}, "run_times": {"this_property": ["r²SCAN single point with electric field gradients, 2 runs (18 atoms): 4 s (400 k-points) and 9 s (960 k-points) on 16 vCPUs (AMD EPYC)."]}}